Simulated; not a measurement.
{"formula": "LaAgAu2", "space_group": "Pmmn", "property": "Mössbauer parameters", "of": {"nucleus": "197Au"}, "method": {"name": "r²SCAN", "program": "dft", "known_error": "Those of linear gold(I) were 11 to 38% too small, and those of square-planar gold(III) up to 1.9 mm/s off, most of all where the measured one is near zero."}, "notes": ["Spin–orbit coupling is left out, which can move the gradients at and beside Au. In our tests it moved some heavy elements' by next to nothing, and Bi's in Bi₂Se₃ by over half.", "The line was fitted to shifts from −1.47 to +2.45 mm/s, so one outside that range may be further off."], "values": {"sites": {"Au": {"isomer_shift_mm_per_s": null, "quadrupole_splitting_mm_per_s": 1.46, "Vzz_1e21_V_per_m2": 12.6, "asymmetry": 0.76, "Vzz_axis": "towards a neighbouring La"}}}, "structure": {"origin_choice": 2, "cell": {"a": 4.806, "b": 7.023, "c": 5.387}, "sites": [["La", "2a", 0.25, 0.25, 0.1795], ["Ag", "2b", 0.25, 0.75, 0.2673], ["Au", "4e", 0.25, 0.4785, 0.6853]], "relaxed_in": "r²SCAN", "starting_structure": "a calculated one from the Open Quantum Materials Database"}, "ground_state": {"method": "r²SCAN", "program": "dft", "energy_above_hull_meV_per_atom": 31, "magnetic_order": "none"}, "notes_on_the_results": {"notes": ["The parameters are for atoms at rest. Velocities are for the γ ray of 77.3 keV. The splitting has the sign of eQVzz, for the ground level's tabulated quadrupole moment Q of +547 mb (Stone, IAEA, INDC(NDS)-0833, 2021).", "At Au the isomer shift comes out as +6.11 mm/s.", "By Löwdin's projections in the DFT code, Au's d orbitals hold 9.67 electrons, and dxy + dx²−y² − (dxz + dyz)/2 − dz² is +0.01, with z along the axis of Vzz. These counts move charge from anions to cations, so they compare only between sites with like neighbours, and to about 0.03 electron. A positive imbalance makes Vzz more positive, but uneven p orbitals, which aren't counted, often outweigh it.", "The isomer shift is against a source in Pt, from the density at the nucleus by a straight line that is fitted to the measured shifts of 12 sites. It misses those by nearly a fifth of their range, so the shift isn't given as a value."]}, "run_times": {"this_property": ["r²SCAN single point with electric field gradients (8 atoms, 2,112 k-points): 1.8 min on 4 vCPUs (Intel Xeon).", "r²SCAN single point with electric field gradients on a coarser k-mesh as a check (8 atoms, 1,080 k-points): 1.8 min on 4 vCPUs (Intel Xeon).", "r²SCAN single point (8 atoms, 480 k-points): 47 s on 4 vCPUs (Intel Xeon).", "Together these used 17 vCPU-minutes."]}}